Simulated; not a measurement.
{"formula": "Sc6ZnGa3", "space_group": "P2_1/m", "property": "orbital make-up of the electronic states", "method": {"name": "r²SCAN, with Löwdin's projections of the states", "program": "our DFT code", "known_error": "In our tests on 61 crystals, our DFT code and VASP agreed within 0.05 eV on a centre and 1 point on a share nine times in ten, but another choice of orbitals often changes a share by 10 to 60% of itself, and typically moves a centre by 0.1 eV, or by 0.3 for an early metal's d and 0.7 for a metal's p."}, "notes": ["Our DFT code projects the states on free atoms' orbitals, made orthogonal by Löwdin's method, and our own script averages over energy, so counts and shares are approximate.", "A shell's centre is the mean energy of the middle 80% of its filled states, over all its element's atoms, and its marks are the means around their 10% and 90% points. Its count includes its share of the bonds, so a formally empty shell has one too.", "In our tests against measurement (in arXiv:1505.05245 and arXiv:2007.11150), r²SCAN put the d states of Zn and Cd 1.6 to 3.2 eV too high.", "Energies are from the Fermi level, and states are counted down to −17 eV. A shell may have gaps between its marks, so its centre is a mean and needn't be a level. Weight in a distant band can pull a mark far out, and the centre too.", "Densities of states are of both spins, and are converged to about 5%, except beside narrow peaks and in dips. Those at the Fermi level are averaged over about 0.1 eV, so beside a steep edge they take in its tail.", "The rest of the states lies in shells that aren't named, such as most elements' outer s, or in no orbital, as between the atoms. Most metals' empty p shells aren't projected on, so their neighbours' counts and shares take in part of that weight.", "The d shell of Sc is wide enough to take in part of the neighbours' states, so its weight in the filled states and at the Fermi level can be too high."], "caution": "The crystal's structure or ground state is in some doubt; see the notes after the results.", "values": {"filled_shells": {"Sc 3d": {"electrons_per_atom": 1.9, "centre_eV": -1.44, "lower_mark_eV": -4.6, "upper_mark_eV": -0.2}, "Zn 3d": {"electrons_per_atom": 9.9, "centre_eV": -7.24, "lower_mark_eV": -7.3, "upper_mark_eV": -7.1}, "Ga 4s": {"electrons_per_atom": 1.3, "centre_eV": -6.5, "lower_mark_eV": -8.1, "upper_mark_eV": -3.7}, "Ga 4p": {"electrons_per_atom": 2.6, "centre_eV": -2.19, "lower_mark_eV": -5.0, "upper_mark_eV": -0.7}}, "states_at_the_fermi_level_per_eV_per_atom": 0.68, "mean_states_per_eV_per_atom_in_ranges_from_the_fermi_level": {"−1.5 to 0 eV": 0.69, "−0.3 to 0 eV": 0.69, "0 to 0.3 eV": 0.72, "0 to 1.5 eV": 0.94}, "shares_at_the_fermi_level_percent": {"Sc 3d": 81, "Ga 4p": 11, "Ga 4s": 1, "the rest": 7}, "states_at_the_fermi_level_per_eV_per_atom_of_its_element": {"Sc 3d": 0.91, "Zn 3d": 0.024, "Ga 4s": 0.013, "Ga 4p": 0.24}}, "structure": {"cell": {"a": 8.348, "b": 4.761, "c": 10.453, "beta": 108.14}, "sites": [["Sc", "2e", 0.0352, 0.25, 0.41], ["Sc", "2e", 0.255, 0.25, 0.9978], ["Sc", "2e", 0.3644, 0.25, 0.3305], ["Sc", "2e", 0.3966, 0.25, 0.621], ["Sc", "2e", 0.6578, 0.25, 0.1896], ["Sc", "2e", 0.8447, 0.25, 0.8262], ["Zn", "2e", 0.5475, 0.25, 0.8935], ["Ga", "2e", 0.1258, 0.25, 0.715], ["Ga", "2e", 0.7199, 0.25, 0.5312], ["Ga", "2e", 0.9705, 0.25, 0.1158]], "relaxed_in": "r²SCAN", "starting_structure": "a calculated one from the Alexandria database"}, "ground_state": {"method": "r²SCAN", "program": "our DFT code", "energy_above_hull_meV_per_atom": 86, "magnetic_order": "antiferromagnetic", "kind_of_order_is_decided_in_this_method": false}, "notes_on_the_results": {"notes": ["Within 1.5 eV of the Fermi level the density of states, per eV and atom and averaged over about 0.1 eV, is highest (1.21) at the upper end of that range. Within 1.5 eV of the Fermi level it is lowest (0.53) at −0.90 eV.", "The remaining notes are on the crystal's structure and ground state.", "The magnetic order is undecided, since the lowest states are too close to rank with confidence. DFT often gives a metal weak moments that the real one lacks, so this one's may not be real."]}, "run_times": {"this_property": ["Our DFT code, r²SCAN single point with density of states (40 atoms, 120 k-points, 448-point k-mesh for the density of states, spin-polarised): 12 min on 16 vCPUs (Intel Xeon)."]}}